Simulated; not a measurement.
{"formula": "Sr2Zn3InAl4", "space_group": "P-4m2", "property": "relaxed structure and formation energy", "method": {"name": "r²SCAN", "program": "dft", "known_error": "On alloys and other crystals with few anions or none in our tests, it missed measured formation enthalpies by 0.05 eV per atom and volumes by 1.5% on average. Its competing phases and elements may have used any of our builds. Put on one zero, their energies agreed within 0.13 meV per atom in nine of ten, but about one magnetic run in fifty ended in another state."}, "notes": ["A learned potential took the relaxation's first steps, and DFT finished it. No distortion of lower symmetry was looked for, except any that an order of spins or orbitals brings, so the crystal may be unstable against one.", "The hull is built from a list of measured and predicted phases of these elements, in the same method. Most of those were relaxed by a learned potential and then loosely by DFT, which in a few left the potential's cell as it was.", "The states at the Fermi level are averaged over about 0.1 eV.", "A label such as Zn1 counts that element's sites, in the structure's order.", "Our list of phases has no other structure of this formula, so none was compared."], "values": {"formation_energy_eV_per_atom": -0.306, "energy_above_hull_meV_per_atom": 42, "cohesive_energy_eV_per_atom": 2.78, "band_gap_eV": 0.0, "states_at_fermi_level_per_eV_per_atom": 0.32, "unenhanced_sommerfeld_coefficient_mJ_per_K2_per_mol_of_atoms": 0.75, "density_g_per_cm3": 4.58, "volume_Å3_per_atom": 21.55, "magnetic_order": "none", "dimensions_of_bonding": 3, "is_polar": false, "nearest_neighbours_Å": {"Zn–Al": 2.55, "In–Al": 2.73, "Sr–Zn": 3.33}, "neighbours": {"Sr": "6 Zn (4 at 3.33 and 2 at 3.65 Å), 8 Al (4 at 3.33 and 4 at 3.52 Å) and 2 In at 3.65 Å", "Zn1": "4 Al at 2.73 Å, 4 In at 3.07 Å and 4 Sr at 3.65 Å [distorted cuboctahedron]", "Zn2": "5 Al (1 at 2.55 and 4 at 2.64 Å) and 4 Sr at 3.33 Å", "In": "4 Al at 2.73 Å, 4 Zn at 3.07 Å and 4 Sr at 3.65 Å [distorted cuboctahedron]", "Al1 and Al2": "4 Zn at 2.64 Å, 4 Al at 3.07 Å and 4 Sr at 3.52 Å [distorted cuboctahedron]", "Al3": "3 Zn (1 at 2.55 and 2 at 2.73 Å), 2 In at 2.73 Å and 4 Sr at 3.33 Å"}, "lowest_mixture_of_other_formulas": [{"formula": "SrZnAl3", "space_group": "I4mm", "share_of_atoms": 0.614, "formation_energy_eV_per_atom": -0.316, "structure_is_by_analogy": true}, {"formula": "Sr4Zn51", "space_group": "R-3", "share_of_atoms": 0.157, "formation_energy_eV_per_atom": -0.219, "structure_is_from": "the Materials Project"}, {"formula": "SrIn2", "space_group": "P6_3/mmc", "share_of_atoms": 0.15, "formation_energy_eV_per_atom": -0.621, "structure_is_from": "the Materials Project"}, {"formula": "SrZn2Al2", "space_group": "I4/mmm", "share_of_atoms": 0.079, "formation_energy_eV_per_atom": -0.329, "structure_is_by_analogy": true}], "energy_above_that_mixture_meV_per_atom": 42}, "structure": {"cell": {"a": 4.347, "c": 11.406}, "sites": [["Sr", "2g", 0, 0.5, 0.2571], ["Zn", "1a", 0, 0, 0], ["Zn", "2g", 0, 0.5, 0.6314], ["In", "1b", 0.5, 0.5, 0], ["Al", "1c", 0.5, 0.5, 0.5], ["Al", "1d", 0, 0, 0.5], ["Al", "2g", 0, 0.5, 0.8553]], "relaxed_in": "r²SCAN", "before_relaxation": {"source": "a calculated one from the Alexandria database", "space_group": "P-4m2", "cell": {"a": 4.411, "c": 11.314}, "sites": [["Sr", "2g", 0, 0.5, 0.2581], ["Zn", "1a", 0, 0, 0], ["Zn", "2g", 0, 0.5, 0.6297], ["In", "1b", 0.5, 0.5, 0], ["Al", "1c", 0.5, 0.5, 0.5], ["Al", "1d", 0, 0, 0.5], ["Al", "2g", 0, 0.5, 0.8541]]}}, "notes_on_the_results": {"notes": ["The formation energy is relative to fcc Sr (ferromagnetic in r²SCAN, unlike the real metal; the moments lower that metal by about 8 meV per Sr atom), hcp Zn, tetragonal In and fcc Al.", "No lower state came from starting with parallel spins."]}, "run_times": {"relaxation_and_ground_state": ["The learned potential PET-MAD, first guess at the structure, which DFT may not use (10 atoms): 16 s on 4 vCPUs (AMD EPYC).", "r²SCAN single point, 5 runs (10 atoms): from 11 s (144 k-points, light settings) to 19 s (144 k-points, spin-polarised, light settings) on 4 vCPUs (AMD EPYC), summing to 80 s.", "r²SCAN relaxation (10 atoms, 196 k-points, 5 steps): 11 s on 16 vCPUs (AMD EPYC).", "r²SCAN single point with band energies (10 atoms, 196 k-points, bands at 121 k-points): 11 s on 16 vCPUs (AMD EPYC).", "Together these used 12 vCPU-minutes."]}}